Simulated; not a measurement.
{"formula": "TiTaNi4", "space_group": "P4/mmm", "property": "electric field gradients and quadrupole couplings", "method": {"name": "r²SCAN", "program": "our DFT code", "known_error": "In our tests on 74 crystals, 83 quadrupole couplings of various elements lay typically 10% from the measured ones, and within 25% four times in five, though small ones can be far off."}, "notes": ["The gradients are for atoms at rest. Vzz is the tensor's principal value of largest size. A coupling is the size of eQVzz/h, for the isotope's tabulated quadrupole moment Q (Stone, IAEA, INDC(NDS)-0833, 2021). A site's number counts its element's sites in the structure's order.", "Spin–orbit coupling is left out, which can move the gradients at and beside Ta. In our tests it moved some heavy elements' by next to nothing, and Bi's in Bi₂Se₃ by over half."], "caution": "Some of these results are doubtful; see the notes after them.", "values": {"sites": {"Ti": {"Vzz_1e21_V_per_m2": 1.05, "asymmetry": 0.0, "Vzz_axis": "along c (towards a neighbouring Ni)", "isotope": "49Ti", "quadrupole_coupling_size_MHz": 6.29, "highest_NQR_line_MHz": 1.35}, "Ta": {"Vzz_1e21_V_per_m2": 5.76, "asymmetry": 0.0, "isotope": "181Ta", "quadrupole_coupling_size_MHz": 441, "highest_NQR_line_MHz": 94.5}, "Ni1": {"Vzz_1e21_V_per_m2": -4.27, "asymmetry": 0.0, "isotope": "61Ni", "quadrupole_coupling_size_MHz": 16.7, "highest_NQR_line_MHz": 8.36}, "Ni2": {"Vzz_1e21_V_per_m2": -5.11, "asymmetry": 0.0, "isotope": "61Ni", "quadrupole_coupling_size_MHz": 20.0, "highest_NQR_line_MHz": 10.0}}}, "structure": {"cell": {"a": 3.104, "c": 7.83}, "sites": [["Ti", "1a", 0, 0, 0], ["Ta", "1d", 0.5, 0.5, 0.5], ["Ni", "2g", 0, 0, 0.333], ["Ni", "2h", 0.5, 0.5, 0.1638]], "relaxed_in": "r²SCAN", "starting_structure": "a calculated one from the Open Quantum Materials Database"}, "ground_state": {"method": "r²SCAN", "program": "our DFT code", "energy_above_hull_meV_per_atom": 56, "magnetic_order": "none"}, "notes_on_the_results": {"notes": ["The gradient at Ni1 and Ni2 is less sure than the known error says. In our repeats of gradients over 0.3 × 10²¹ V/m² that passed our other checks, our DFT code's and VASP's sizes differed by over a quarter at 17 of 48 sites of Ni and 12 of 44 of Ir, against 4% of all others.", "At Ta, Ni1 and Ni2, a coarser mesh of k-points may change the gradient by up to a quarter, or by 0.04 × 10²¹ V/m² where it is small."]}, "run_times": {"this_property": ["Our DFT code, r²SCAN single point with electric field gradients (6 atoms, 5,054 k-points): 14 s on 16 vCPUs (AMD EPYC).", "Our DFT code, r²SCAN single point with electric field gradients (6 atoms, 2,400 k-points): 28 s on 4 vCPUs (AMD EPYC).", "Together these used 5.6 vCPU-minutes."]}}